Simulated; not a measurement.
{"formula": "Li2C6H4O8S2·2H2O", "space_group": "P-1", "property": "refractive index and optical absorption", "method": {"name": "r²SCAN+rVV10 by independent particles, moved to HSE06's gap, without excitons, local fields, phonons or spin–orbit coupling", "program": "dft", "known_error": "In our tests on 54 crystals with direct gaps over 1.2 eV, it missed the refractive index measured below the gap by 3% on average, while Abbe numbers were about a quarter too high, and absorption near the edge was often only half the measured."}, "notes": ["Local fields would lower the index and the absorption most for light polarised perpendicular to its layers. In our tests on four layered semiconductors, that index less the one within the layers was 0.2 to 0.6 too high, so a large birefringence may be half the real one, and a small one many times too small or of the wrong sign.", "Coordinates of k are in the reciprocal axes of the conventional cell.", "The remaining notes are on the crystal's structure and ground state.", "The gap in r²SCAN+rVV10 is typically 20 to 30% too narrow, by our tests."], "structure": {"cell": {"a": 4.686, "b": 7.057, "c": 8.341, "alpha": 92.62, "beta": 95.51, "gamma": 101.29}, "sites": [["Li", "2i", 0.1804, 0.3529, 0.4726], ["H", "2i", 0.0032, 0.0753, 0.2818], ["H", "2i", 0.2344, 0.9757, 0.6078], ["H", "2i", 0.3348, 0.8078, 0.9541], ["H", "2i", 0.3718, 0.7324, 0.6853], ["C", "2i", 0.4065, 0.6729, 0.9729], ["C", "2i", 0.4048, 0.5984, 0.1241], ["C", "2i", 0.5022, 0.5744, 0.8471], ["O", "2i", 0.11, 0.8623, 0.6471], ["O", "2i", 0.0796, 0.5903, 0.3586], ["O", "2i", 0.1892, 0.8893, 0.2162], ["O", "2i", 0.4387, 0.2068, 0.5987], ["O", "2i", 0.5074, 0.641, 0.6972], ["S", "2i", 0.298, 0.7291, 0.2853]], "relaxed_in": "r²SCAN+rVV10", "starting_structure": "a measured one from the Crystallography Open Database"}, "values": {"refractive_index_at_long_wavelengths": 1.7, "electronic_permittivity": 2.88, "refractive_index_at_589_nm": 1.73, "refractive_index_at_589_nm_by_polarisation": {"at 35° from a": 1.55, "at 20° from b": 1.81, "at 9° from c": 1.83}, "birefringence_at_long_wavelengths": 0.244, "birefringence_at_589_nm": 0.277, "abbe_number": 25, "onset_of_direct_absorption_at_1_per_μm_eV": 4.18, "onset_above_band_gap_eV": 0.0, "onset_of_direct_absorption_at_10_per_μm_eV": 4.21, "direct_absorption_at_589_nm_per_μm": 0, "efficiency_of_an_ideal_solar_cell_0.5_μm_thick_by_direct_absorption_percent": 0.0}, "ground_state": {"method": "r²SCAN+rVV10", "program": "dft", "energy_above_hull_meV_per_atom": 126, "magnetic_order": "none"}, "notes_on_the_results": {"notes": ["Every transition is moved up by 0.81 eV, which makes the least direct gap 4.18 eV, as in HSE06. That is also its band gap.", "The transition across r²SCAN+rVV10's least direct gap, at the zone-boundary point k = (0, 0.5, −0.5), is weak: its Kane energy 2|p|²/m is 0.73 eV, as a mean over polarisations. The first transition at that point whose mean Kane energy is 1 eV or more lies 1.18 eV higher. But absorption is strong just above that gap, so the transition across the least direct gap doesn't describe the edge.", "Some polarisation reaches 1 per μm at 4.18 eV, and each has done so by 6.18 eV. But they don't all reach it at once until 6.63 eV.", "Up to 11 eV, the mean ε₂, smoothed, has 5 peaks, of which the lowest in energy and the most prominent are 2.0 at 4.4 eV, 6.1 at 5.6 eV, 2.6 at 6.8 eV and 0.57 at 8.5 eV.", "The onsets share the error of HSE06's gap. In our tests on crystals other than halides to which it gave 4 to 6 eV, HSE06 missed 14 measured band gaps by 0.4 eV on average, nearly always too narrow, and 28 edges of absorption by as much, either way."]}, "run_times": {"this_property": ["HSE06 single point with band energies (28 atoms, 24 k-points, bands at 4 k-points): 17 s on 16 vCPUs (AMD EPYC).", "r²SCAN+rVV10 single point with independent-particle optics, 2 runs (28 atoms, 72 k-points): 25 s (1 k-point for the optics, 40 empty bands) and 3.8 min (67 empty bands) on 16 vCPUs (AMD EPYC).", "Together these used 72 vCPU-minutes."]}}